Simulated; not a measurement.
{"formula": "Ba2YFe3O8", "space_group": "P4/mmm", "property": "magnetocrystalline anisotropy and orbital moments", "method": {"name": "r²SCAN with spin–orbit coupling, in the projected form, by second variation", "program": "dft", "known_error": "On insulators with first-row d³ or high-spin d⁵ ions in our tests, it missed the measured anisotropy by up to 0.35 meV per magnetic atom. On eight of those in the DFT code, second variation missed by up to 0.13 meV, which was half of that crystal's measured value, and gave the wrong sign for one with a tiny anisotropy. r²SCAN has no unique form for spins that can tilt. On 60 random magnets with small cells, in the DFT code but with older PAW data and coarser k-meshes, the spin–orbit part in its multicollinear form, which we trust less, differed from the projected form's by a median of 21%, and had the other sign for 6. In the projected form, second variation came within 10% of self-consistent runs for 56 of the 58 of those that had both."}, "notes": ["The anisotropy is for 0 K, and includes the dipolar energy. We haven't tested the orbital moments against measurements.", "The remaining notes are on the crystal's structure and ground state.", "In our tests on oxides, the gap in r²SCAN with a U missed measured ones by 0.5 eV on average, and was about as often too wide as too narrow.", "r²SCAN+U can choose the wrong magnetic order, or give one to a crystal that really has none."], "caution": "Some of these results are doubtful; see the notes after them.", "structure": {"cell": {"a": 3.924, "c": 11.836}, "sites": [["Ba", "2g", 0, 0, 0.3375], ["Y", "1a", 0, 0, 0], ["Fe", "1d", 0.5, 0.5, 0.5], ["Fe", "2h", 0.5, 0.5, 0.1599], ["O", "2e", 0, 0.5, 0.5], ["O", "2h", 0.5, 0.5, 0.3155], ["O", "4i", 0, 0.5, 0.1173]], "relaxed_in": "r²SCAN+U (U = 2.5 eV on Fe)", "starting_structure": "a calculated one from the Materials Project"}, "values": {"anisotropy_constant_MJ_per_m3": -0.57, "anisotropy_energy_meV_per_magnetic_atom": -0.22, "easy_plane_at_right_angles_to": "c", "direction_is_clear_of_the_known_error": false, "orbital_moments_μB": {"spins along c": {"Fe1": 0.02, "Fe2": 0.016, "O2": -0.001}, "spins along a": {"Fe1": 0.019, "Fe2": 0.019, "O2": 0.003}}}, "ground_state": {"method": "r²SCAN+U", "program": "dft", "energy_above_hull_meV_per_atom": 1, "magnetic_order": "antiferromagnetic"}, "notes_on_the_results": {"notes": ["In the calculated order, spins are opposed in all of the Fe2–Fe2 pairs at 3.78 Å and in all of the Fe1–Fe1 pairs at 3.92 Å. An element's sites are numbered as they come in the structure. The real crystal's pattern can be another.", "Spin–orbit coupling is added to the collinear state by second variation. In r²SCAN the spin moments within atomic spheres are Fe1 ±3.72, Fe2 ±3.55, O2 ±0.19 μB. This calculation leaves out the U, so its moments and gap differ from the ground state's. Without spin–orbit coupling, and on a rough k-mesh, the gap is about 0.9 eV.", "The spins come out lying in the plane at right angles to c. Along c they cost 0.215 meV per magnetic atom more, so K = −0.57 MJ/m³. In our tests on insulators semilocal functionals have missed by as much as this K, so which direction is easiest is in some doubt.", "In meV per magnetic atom, the energy along a less that along c is made of −0.218 from spin–orbit coupling in second variation and +0.003 from the dipolar fields between the atoms (without a sample's shape). Half the change in each element's spin–orbit energy is Ba +0.013, Y −0.010, Fe −0.217, O −0.006. That splits what two elements cause together equally between them, and would add up to the first part if second order were exact.", "Orbital moments are means over a site's atoms, projected on orthogonalised (Löwdin) atomic orbitals, in second variation, and positive where parallel to the atom's spin.", "The dipolar part is summed over the spin density of the run without spin–orbit coupling. It leaves out each atom's field on itself, taking an atom to be all the points that lie nearest to it. With touching spheres as the atoms, it would be +0.008 meV per magnetic atom, in place of +0.003.", "In its projected form, r²SCAN sees the spin density only along the direction that is being tested, so a tilt of the spins away from that direction has no exchange field.", "The finest k-mesh has 600 points, with a smearing of 0.05 eV. The directions are compared by their free energies at that smearing. The PAW data and the cutoff, of 594 eV, are the defaults of the DFT code."]}, "run_times": {"this_property": ["r²SCAN single point, 2 runs (28 atoms, spin-polarised): 23 s (25 k-points) and 28 s (75 k-points) on 8 vCPUs (Intel Xeon).", "NumPy and SciPy, dipolar sum over the spin density: 22 s on 8 vCPUs (Intel Xeon).", "r²SCAN single point with force-theorem magnetic anisotropy, continued from the converged state (28 atoms, 75 k-points, 600-point k-mesh for the non-self-consistent bands, spin-polarised): 3.4 min on 8 vCPUs (Intel Xeon).", "Together these used 37 vCPU-minutes."]}}